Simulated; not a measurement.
{"formula": "CsNaWS4", "space_group": "P2_1/m", "property": "spin–orbit splittings at the band edges", "method": {"name": "r²SCAN with spin–orbit coupling", "program": "dft", "known_error": "In our tests on 11 semiconductors with no atom heavier than tellurium, r²SCAN's split-off energies were typically 5% under the measured ones (in Carrier and Wei, arXiv:cond-mat/0403409), while its gaps are usually too narrow, and its spin splittings have had only one test against measurement (Sakano et al., arXiv:1205.3005)."}, "notes": ["The bands, and so the gap, were made self-consistent with spin–orbit coupling, with no atom moved.", "The crystal has an inversion, which with time reversal keeps every level twofold, so no band's spins are split.", "Coordinates of k are in the reciprocal axes of the conventional cell.", "The remaining notes are on the crystal's structure and ground state.", "The gap in r²SCAN+rVV10 is typically 20 to 30% too narrow, by our tests."], "values": {"r²SCAN_gap_without_the_coupling_eV": 2.09, "r²SCAN_gap_with_the_coupling_eV": 2.09, "valence_top_at": "near k = (0.42, 0, −0.42)", "conduction_bottom_at": "Γ", "valence_spin_splitting_meV": 0, "valence_spin_splitting_coefficient_α_eV_Å": 0, "conduction_spin_splitting_meV": 0, "conduction_spin_splitting_coefficient_α_eV_Å": 0}, "structure": {"cell": {"a": 6.347, "b": 6.993, "c": 9.66, "beta": 110.32}, "sites": [["Cs", "2e", 0.1983, 0.25, 0.4181], ["Na", "2e", 0.2833, 0.25, 0.966], ["W", "2e", 0.6895, 0.25, 0.817], ["S", "2e", 0.8936, 0.25, 0.6736], ["S", "2e", 0.8978, 0.25, 0.05], ["S", "4f", 0.5304, 0.4981, 0.2283]], "relaxed_in": "r²SCAN+rVV10", "starting_structure": "a calculated one from the Alexandria database"}, "ground_state": {"method": "r²SCAN+rVV10", "program": "dft", "energy_above_hull_meV_per_atom": 4, "magnetic_order": "none"}, "notes_on_the_results": {"notes": ["Without the coupling, neither edge is a threefold level that lies clear of the other bands, so no split-off energy is given."]}, "run_times": {"this_property": ["r²SCAN single point, 2 runs (14 atoms): 10 s (24 k-points) and 30 s (96 k-points) on 4 vCPUs (AMD EPYC).", "r²SCAN single point with band energies, 2 runs (14 atoms, 24 k-points): 9 s (bands at 43 k-points) and 10 s (bands at 85 k-points) on 16 vCPUs.", "r²SCAN single point with band energies, 2 runs (14 atoms, 24 k-points): 10 s (bands at 10 k-points) and 15 s (bands at 30 k-points) on 4 vCPUs (AMD EPYC).", "r²SCAN+SOC single point with band energies (14 atoms, 24 k-points, with a search for the band edges over many further k-points): 8 s on 16 vCPUs (AMD EPYC).", "Together these used 12 vCPU-minutes."]}}